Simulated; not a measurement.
{"formula": "KGd(CO3)F2", "space_group": "Fddd", "property": "orbital make-up of the electronic states", "method": {"name": "r²SCAN, with Löwdin's projections of the states", "program": "our DFT code", "known_error": "In our tests on 61 crystals, our DFT code and VASP agreed within 0.05 eV on a centre and 1 point on a share nine times in ten, but another choice of orbitals often changes a share by 10 to 60% of itself, and typically moves a centre by 0.1 eV, or by 0.3 for an early metal's d and 0.7 for a metal's p."}, "notes": ["Our DFT code projects the states on free atoms' orbitals, made orthogonal by Löwdin's method, and our own script averages over energy, so counts and shares are approximate.", "A shell's centre is the mean energy of the middle 80% of its filled states, over all its element's atoms, and its marks are the means around their 10% and 90% points. Its count includes its share of the bonds, so a formally empty shell has one too.", "What a shell has below the lowest energy that is counted, as in the 2s bands of N, O and F, is left out, so its count can be short.", "r²SCAN puts Gd's filled 4f states about 3 eV too high, and its empty ones too low.", "Energies are from the valence-band top, and states are counted down to −12 eV, or −17 for K 3p. A shell may have gaps between its marks, so its centre is a mean and needn't be a level. Weight in a distant band can pull a mark far out, and the centre too.", "The shares of the highest filled and the lowest empty state are means over any states that are degenerate with them. Those within 0.3 eV can differ, since a flatter band nearby can outweigh that state.", "The rest of the states lies in shells that aren't named, such as most elements' outer s, or in no orbital, as between the atoms. Most metals' empty p shells aren't projected on, so their neighbours' counts and shares take in part of that weight.", "The d shell of Gd is wide enough to take in part of the neighbours' states, so its weight in the filled states can be too high.", "These states are calculated without spin–orbit coupling, which would split Gd 4f.", "The remaining notes are on the crystal's structure and ground state.", "The gap in r²SCAN is typically 20 to 30% too narrow, by our tests.", "r²SCAN can choose the wrong magnetic order, or give one to a crystal that really has none."], "caution": "The crystal's structure or ground state is in some doubt; see the notes after the results.", "values": {"filled_shells": {"K 3p": {"electrons_per_atom": 6.0, "centre_eV": -11.3, "lower_mark_eV": -11.4, "upper_mark_eV": -11.2}, "Gd 5d": {"electrons_per_atom": 1.1, "centre_eV": -3.96, "lower_mark_eV": -7.1, "upper_mark_eV": -1.6}, "Gd 4f": {"electrons_per_atom": 7.1, "centre_eV": -2.52, "lower_mark_eV": -3.1, "upper_mark_eV": -2.0}, "C 2p": {"electrons_per_atom": 1.4, "centre_eV": -5.9, "lower_mark_eV": -6.5, "upper_mark_eV": -5.0}, "O 2p": {"electrons_per_atom": 4.8, "centre_eV": -2.99, "lower_mark_eV": -6.9, "upper_mark_eV": -0.5}, "F 2p": {"electrons_per_atom": 5.6, "centre_eV": -3.25, "lower_mark_eV": -4.2, "upper_mark_eV": -2.1}}, "shares_within_0.3_eV_of_the_valence_band_top_percent": {"O 2p": 94, "Gd 5d": 2, "F 2p": 1, "Gd 4f": 1, "the rest": 1}, "shares_within_0.3_eV_of_the_conduction_band_bottom_percent": {"Gd 4f": 98, "the rest": 1}, "shares_of_the_highest_filled_state_percent": {"O 2p": 95, "F 2p": 1, "Gd 4f": 1, "Gd 5d": 1, "the rest": 1}, "shares_of_the_lowest_empty_state_percent": {"Gd 4f": 90, "C 2p": 6, "O 2p": 3, "the rest": 1}, "other_spins_edge_below_the_valence_band_top_eV": 0.04, "other_spins_edge_above_the_conduction_band_bottom_eV": 0.99, "top_and_bottom_have_opposite_spins": true}, "structure": {"origin_choice": 2, "cell": {"a": 6.992, "b": 11.133, "c": 21.879}, "sites": [["K", "16g", 0.125, 0.125, 0.0428], ["Gd", "16f", 0.125, 0.4423, 0.125], ["C", "16g", 0.125, 0.125, 0.503], ["O", "16g", 0.125, 0.125, 0.5625], ["O", "32h", 0.035, 0.3755, 0.0255], ["F", "32h", 0.0605, 0.0197, 0.8909]], "relaxed_in": "r²SCAN", "starting_structure": "a measured one from the Crystallography Open Database"}, "ground_state": {"method": "r²SCAN", "program": "our DFT code", "energy_above_hull_meV_per_atom": 0, "magnetic_order": "ferromagnetic", "kind_of_order_is_decided_in_this_method": false}, "notes_on_the_results": {"notes": ["The highest energy at which K 3p holds most of the states is −11.15 eV, and the next band begins 2.80 eV above that.", "The remaining notes are on the crystal's structure and ground state.", "The magnetic order is undecided, since the lowest states are too close to rank with confidence.", "The gap depends on the order: in r²SCAN and on the same k-points, another state, with opposed spins and no net moment, has a gap that is 0.11 eV wider."]}, "run_times": {"this_property": ["Our DFT code, r²SCAN single point with density of states (32 atoms, 5×5×5 k-mesh, 10×10×10 k-mesh for the density of states, spin-polarised): 3.9 min on 16 vCPUs (AMD EPYC)."]}}